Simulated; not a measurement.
{"formula": "Cs2US2Cl2", "space_group": "I4/mmm", "property": "electric field gradients and quadrupole couplings", "method": {"name": "r²SCAN+rVV10", "program": "dft", "known_error": "In our tests on 74 crystals, none a known magnet or with a U, 83 quadrupole couplings lay typically 10% from the measured ones, but small ones can be far off, and in four salts with nearly degenerate d orbitals Fe's Mössbauer splittings were mostly 1.6 to 3 times too large."}, "notes": ["The gradients are for atoms at rest. Vzz is the tensor's principal value of largest size. A coupling is the size of eQVzz/h, for the isotope's tabulated quadrupole moment Q (Stone, IAEA, INDC(NDS)-0833, 2021).", "Spin–orbit coupling is left out, which can move the gradients at and beside U. In our tests it moved some heavy elements' by next to nothing, and Bi's in Bi₂Se₃ by over half.", "The gradients are those of the magnetic state, whose order, uneven filling of the orbitals or slight distortion can give a site a gradient or an asymmetry that the structure's symmetry forbids. Where it makes a site's atoms differ, the largest is given. An NQR line leaves out the hyperfine field of that order, which would split it.", "The remaining notes are on the crystal's structure and ground state.", "A partly filled 5f shell has several states in r²SCAN, and a calculation can end in one that is up to 0.1 eV per atom above the lowest, with another gap and another ranking of the magnetic orders.", "The ground state's moments on uranium are the spins alone, without the orbital moments that spin–orbit coupling brings. The real moments on uranium, and their order, may be quite different, or they may vanish.", "r²SCAN puts the filled 5f levels of uranium too high and the empty ones too low, so the real gap may be much wider than r²SCAN's.", "r²SCAN+rVV10 can choose the wrong magnetic order, or give one to a crystal that really has none."], "caution": "Some of these results are doubtful; see the notes after them.", "structure": {"cell": {"a": 5.291, "c": 17.426}, "sites": [["Cs", "4e", 0, 0, 0.358], ["U", "2a", 0, 0, 0], ["S", "4c", 0, 0.5, 0], ["Cl", "4e", 0, 0, 0.1588]], "relaxed_in": "r²SCAN+rVV10", "starting_structure": "a calculated one from the Alexandria database"}, "values": {"sites": {"Cs": {"Vzz_1e21_V_per_m2": -3.2, "asymmetry": 0.03, "isotope": "133Cs", "quadrupole_coupling_size_MHz": 0.266, "highest_NQR_line_MHz": 0.057}, "U": {"Vzz_1e21_V_per_m2": null}, "S": {"Vzz_1e21_V_per_m2": -0.41, "asymmetry": 0.05, "isotope": "33S", "quadrupole_coupling_size_MHz": 0.693, "highest_NQR_line_MHz": 0.347}, "Cl": {"Vzz_1e21_V_per_m2": 2.7, "asymmetry": 0.27, "Vzz_axis": "along c (towards a neighbouring U)", "isotope": "35Cl", "quadrupole_coupling_size_MHz": 5.34, "highest_NQR_line_MHz": 2.7}}}, "ground_state": {"method": "r²SCAN+rVV10", "program": "dft", "energy_above_hull_meV_per_atom": null, "magnetic_order": "antiferromagnetic"}, "notes_on_the_results": {"notes": ["In 10²¹ V/m², Vzz comes out as +8.38 (asymmetry 0.83) at U. That isn't given as a value, since the f shell may be partly filled, and this calculation can't be relied on for which of its orbitals are filled.", "By Löwdin's projections, Cl's p orbital along the axis of Vzz holds 1.76 electrons, and the two across it 1.83 each on average. These counts move charge from anions to cations, so they compare only between sites with like neighbours, and to about 0.03 electron. In our tests an imbalance of under 0.2 electron followed the gradient poorly.", "Where the asymmetry is near 1, Vzz's sign and axis say little.", "The remaining notes are on the crystal's structure and ground state.", "The f electrons can settle in several states here, and a plain start needn't reach the lowest. So after a first relaxation and search of the magnetic orders, the DFT code searched for it, on coarse settings and with no symmetry imposed. The r²SCAN+rVV10 structure and order were then found again, starting from that search's orbitals, which may have less symmetry than the structure that is given. A lower state may still exist, as in a larger cell. The crystal isn't compared with competing phases, since their orbitals weren't searched in that way. The ground state wasn't run with spin–orbit coupling, since such a run can't be started from chosen orbitals here."]}, "run_times": {"this_property": ["r²SCAN+rVV10 single point with electric field gradients (14 atoms, 96 k-points, spin-polarised): 2.8 min on 4 vCPUs (Intel Xeon).", "r²SCAN+rVV10 single point (14 atoms, 96 k-points, spin-polarised): 2.7 min on 4 vCPUs (Intel Xeon).", "Together these used 22 vCPU-minutes."]}}